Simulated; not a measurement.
{"reaction": "P(iBu)3 → PH(iBu)2 + Me2C=CH2", "what": "β-Hydride elimination from iBu in triisobutylphosphine, in the gas", "ligands": {"iBu": "isobutyl"}, "about": "Each species is calculated as one uncharged molecule in vacuum, in its lowest form found, whatever its form in a real solid, liquid or vapour. Molecules are chosen to fill series, and some have never been made.", "series": ["β-Hydride elimination from iBu in M(iBu)3, in the gas", "β-Hydride elimination from X in PX3, in the gas"], "method": {"program": "The DFT code, in Gaussian basis sets, with all electrons and scalar relativity (X2C).", "structures": "Shapes, conformers and spins were searched with the learned potential OrbMol-v2. The lowest few of each spin were then relaxed in PBE0-D3(BJ), which also gave the harmonic vibrations. That used x2c-TZVPPall on C and H, and the energies' basis on other atoms.", "energies": "Single points on those structures, each with a search for lower electronic states, in x2c-TZVPPall (quadruple zeta from K on) with added diffuse functions, and with no counterpoise correction. Open shells are unrestricted, and so is a singlet where that lowers it. Each species has the spin that is lowest in ωB97M-V, which is the main method. ωB97M(2) is a double hybrid.", "CCSD(T)": "On restricted Hartree–Fock orbitals, in x2c-TZVPPall, plus MP2's change on going to x2c-QZVPPall with added diffuse functions. Hf to Hg instead have cc-pwCVTZ-PP and cc-pwCVQZ-PP, with core potentials. The valence is correlated, with any shells just under it, and the rest is frozen. It isn't extrapolated to a complete basis.", "thermal_terms": "An ideal gas at 1 bar, of rigid rotors with PBE0-D3(BJ)'s unscaled harmonic vibrations. The entropy of modes under about 100 cm⁻¹ is damped by Grimme's formula. Only one conformer counts, so entropies and free energies of floppy molecules are rough. All the methods share these terms, and the spin–orbit shift.", "charges_and_bond_orders": "Intrinsic charges and spin populations come from the DFT code's own form of intrinsic atomic orbitals, and bond orders are Wiberg–Mayer indices in similar orbitals.", "spin_orbit_coupling": "Only degenerate radicals' first-order lowering is counted, from their PBE0 orbitals, or for a free atom from the DFT code's built-in PBE atom."}, "check_against_measurements": "This kind of step is unchecked, as the check had no such case. On 16 measured enthalpies of reductive elimination (of H2, CH4, SiH4 or a halogen, mostly from groups 13 and 14), ωB97M-V is off by a mean of 11 kJ/mol (3.7%), and passes the marks that were set beforehand.", "check_of_the_search": "Of 139 random reactions that were searched again, with 2.5 times the effort and other random starts, 0 of 263 species and 2 of 32 saddles came out over 4 kJ/mol lower. The largest fall in a barrier was 41 kJ/mol (13%). The reaction enthalpies moved by a mean of 0.1 kJ/mol (0.04%). That leaves out 1 whose repeat hadn't ended.", "products_less_reactants": {"enthalpy_at_298_K_kJ_per_mol": {"ωB97M-V": 96.9, "PBE0-D3(BJ)": 105.0, "r²SCAN-D4": 95.2, "ωB97M(2)": 99.0, "CCSD(T)": 95.5}, "agreement": "The 5 values agree on its sign. They span 10 kJ/mol, or 10% of ωB97M-V's.", "its_parts_kJ_per_mol": {"ωB97M-V electronic energy": 110.8, "spin–orbit shift": 0.0, "PBE0-D3(BJ) zero-point energy": -14.7, "heating to 298 K": 0.9}, "PBE0-D3(BJ)_entropy_at_298_K_J_per_mol_K": 189, "ωB97M-V_Gibbs_energy_at_1_bar_kJ_per_mol": {"298 K": 41, "500 K": 0, "700 K": -41}, "D3(BJ)_dispersion's_part_of_PBE0's_value_kJ_per_mol": 15.0}, "barrier": {"path": "One step, in the reactant's spin, in which a hydrogen moves from the ligand's β carbon to the centre, through a four-membered ring. No other mechanism was searched, and one may be faster.", "search": "It's the lowest found in 48 tries with the learned potential OrbMol-v2, refined in PBE0-D3(BJ). Only the potential's own saddle, which lies close by, was followed downhill to both sides.", "check_against_measurements": "This reaction counts as unchecked, as the check had too few cases like it. A check on 9 measured activation energies (of β-hydride elimination from alkyls of B, Al and Ga, and of the decay of SiH4, Si2H6 and GeH4) missed its marks, as only 5 gave a saddle in PBE0. With ωB97M-V added for such saddles, 9 of the same cases give one, and ωB97M-V is off by a mean of 10 kJ/mol (6.3%), and most on Si2H6, whose saddle lies under its products. Its changes between like molecules are 83% off, and too few are clear for a verdict.", "from_the_separate_reactants_to_the_saddle_without_tunnelling": {"enthalpy_at_298_K_kJ_per_mol": {"ωB97M-V": 314.3, "PBE0-D3(BJ)": 290.3, "r²SCAN-D4": 280.3, "ωB97M(2)": 312.7, "CCSD(T)": 308.8}, "agreement": "The 5 values agree on its sign. They span 34 kJ/mol, or 11% of ωB97M-V's.", "its_parts_kJ_per_mol": {"ωB97M-V electronic energy": 332.2, "spin–orbit shift": 0.0, "PBE0-D3(BJ) zero-point energy": -17.6, "heating to 298 K": -0.4}, "PBE0-D3(BJ)_entropy_at_298_K_J_per_mol_K": 4, "ωB97M-V_Gibbs_energy_at_1_bar_kJ_per_mol": {"298 K": 313, "500 K": 312, "700 K": 310}, "D3(BJ)_dispersion's_part_of_PBE0's_value_kJ_per_mol": -5.1}, "saddle_in_PBE0-D3(BJ)": {"imaginary_wavenumber_cm⁻¹": 916, "breaking": [{"bond": "C–H", "length_Å": 2.0, "order": 0.1}, {"bond": "P–C", "length_Å": 1.801, "order": 0.97}], "forming": [{"bond": "P–H", "length_Å": 1.434, "order": 0.82}], "moving_hydrogen's_intrinsic_charge_e": 0.06, "centre's_intrinsic_charge_e": 0.94, "atoms_Å": "P 0.000 0.000 0.000; C -0.510 3.204 0.286; C -1.635 2.278 -0.152; C -2.992 2.885 0.172; C -1.521 0.890 0.473; H -0.615 4.187 -0.177; H 0.473 2.816 0.007; H -0.520 3.345 1.371; H -1.569 2.138 -1.236; H -3.108 3.861 -0.303; H -3.805 2.243 -0.173; H -3.109 3.024 1.251; H -1.551 0.959 1.566; H -2.363 0.276 0.154; C 0.000 -1.417 -2.915; C -0.994 -1.116 -1.834; C -2.420 -1.406 -2.194; C -0.529 -1.648 -0.498; H 1.007 -1.058 -2.651; H -0.277 -0.946 -3.862; H 0.111 -2.501 -3.110; H 0.128 0.468 -1.349; H -3.114 -1.136 -1.391; H -2.609 -2.473 -2.420; H -2.721 -0.843 -3.083; H -1.352 -1.962 0.149; H 0.244 -2.426 -0.476; C 3.152 -0.517 2.717; C 2.470 -0.305 1.373; C 3.259 0.669 0.511; C 1.034 0.173 1.557; H 4.176 -0.877 2.587; H 2.613 -1.244 3.327; H 3.198 0.421 3.277; H 2.442 -1.271 0.853; H 2.789 0.813 -0.465; H 4.276 0.312 0.343; H 3.323 1.645 1.001; H 0.513 -0.419 2.320; H 1.009 1.216 1.889"}}, "rates": {"method": "Transition-state theory for this one path, with no tunnelling or recrossing. It's capped where the step or its reverse would outrun the collisions of hard spheres 5 Å across. It's the forward rate alone, in the high-pressure limit, so a small molecule at a reactor's pressure can be far slower, and a surface far faster. The rates aren't checked against measurements, and an error of 10 kJ/mol changes one 8-fold at 300 °C. The methods share their entropies, whose error can be tenfold too, and isn't in the spread.", "200 °C": {"log10_of_the_rate_per_s": {"ωB97M-V": -21.4, "PBE0-D3(BJ)": -18.8, "r²SCAN-D4": -17.7, "ωB97M(2)": -21.3, "CCSD(T)": -20.8}, "spread_across_methods_in_powers_of_ten": 3.8, "in_ωB97M-V": {"set_by": "the saddle", "ΔH_kJ_per_mol": 315, "log10_of_the_prefactor_of_exp(−ΔH/RT)_per_s": 13.3}}, "300 °C": {"log10_of_the_rate_per_s": {"ωB97M-V": -15.3, "PBE0-D3(BJ)": -13.1, "r²SCAN-D4": -12.2, "ωB97M(2)": -15.1, "CCSD(T)": -14.8}, "spread_across_methods_in_powers_of_ten": 3.1, "in_ωB97M-V": {"set_by": "the saddle", "ΔH_kJ_per_mol": 315, "log10_of_the_prefactor_of_exp(−ΔH/RT)_per_s": 13.4}}, "400 °C": {"log10_of_the_rate_per_s": {"ωB97M-V": -10.9, "PBE0-D3(BJ)": -9.1, "r²SCAN-D4": -8.3, "ωB97M(2)": -10.8, "CCSD(T)": -10.5}, "spread_across_methods_in_powers_of_ten": 2.6, "in_ωB97M-V": {"set_by": "the saddle", "ΔH_kJ_per_mol": 315, "log10_of_the_prefactor_of_exp(−ΔH/RT)_per_s": 13.5}}}, "species": [{"species": "P(iBu)3", "name": "triisobutylphosphine", "formula": "C12H27P", "spin": "singlet", "starts_relaxed": {"by the learned potential": 48, "by DFT, until clearly higher": 2}, "in_PBE0-D3(BJ)": {"bonds_to_the_centre": [{"ligand": "iBu", "count": 3, "distances_Å": {"P–C": 1.849}, "bond_order": 0.96, "relaxed_force_constant_N_per_m": 276, "ligand's_intrinsic_charge_e": -0.17}], "angles_degrees": {"C–P–C": [99]}, "centre's_charge_e": {"intrinsic": 0.52, "Bader": 1.49}, "dipole_moment_D": 1.06, "highest_filled_level_eV": -6.16, "orbital_gap_eV": 5.97, "zero_point_energy_kJ_per_mol": 966.8, "entropy_at_298_K_J_per_mol_K": 556, "strongest_harmonic_infrared_bands_[cm⁻¹,km/mol]": [[3017, 89], [3036, 183], [3110, 177], [3116, 97], [3127, 74]], "atoms_Å": "P 0.000 0.000 0.000; C -2.799 2.898 1.147; C -1.513 2.344 0.550; C -1.201 3.014 -0.780; C -1.605 0.826 0.402; H -2.742 3.982 1.272; H -3.009 2.455 2.123; H -3.649 2.684 0.493; H -0.696 2.573 1.246; H -1.093 4.094 -0.660; H -0.280 2.624 -1.216; H -2.011 2.837 -1.494; H -2.012 0.377 1.315; H -2.306 0.588 -0.406; C -0.094 -2.023 -2.653; C -1.182 -2.039 -1.590; C -1.911 -3.376 -1.581; C -0.615 -1.732 -0.205; H 0.434 -1.068 -2.668; H -0.512 -2.200 -3.646; H 0.641 -2.809 -2.456; H -1.915 -1.262 -1.842; H -2.723 -3.383 -0.852; H -1.222 -4.186 -1.322; H -2.334 -3.602 -2.562; H -1.366 -1.932 0.568; H 0.228 -2.403 -0.008; C 2.466 -1.050 3.219; C 2.099 -0.711 1.781; C 3.114 0.246 1.175; C 0.683 -0.142 1.713; H 3.472 -1.472 3.282; H 1.769 -1.772 3.650; H 2.444 -0.151 3.842; H 2.124 -1.643 1.202; H 2.860 0.495 0.143; H 4.117 -0.184 1.187; H 3.144 1.179 1.746; H -0.003 -0.749 2.315; H 0.681 0.863 2.149"}}, {"species": "PH(iBu)2", "name": "diisobutylphosphine", "formula": "C8H19P", "spin": "singlet", "starts_relaxed": {"by the learned potential": 44, "by DFT, until clearly higher": 3}, "in_PBE0-D3(BJ)": {"bonds_to_the_centre": [{"ligand": "H", "count": 1, "distances_Å": {"P–H": 1.42}, "bond_order": 0.96, "relaxed_force_constant_N_per_m": 327, "ligand's_intrinsic_charge_e": -0.03}, {"ligand": "iBu", "count": 2, "distances_Å": {"P–C": 1.854}, "bond_order": 0.98, "relaxed_force_constant_N_per_m": 271, "ligand's_intrinsic_charge_e": -0.16}], "angles_degrees": {"C–P–C": [102], "C–P–H": [96, 98]}, "centre's_charge_e": {"intrinsic": 0.34, "Bader": 1.48}, "dipole_moment_D": 1.47, "highest_filled_level_eV": -6.48, "orbital_gap_eV": 6.22, "zero_point_energy_kJ_per_mol": 668.8, "entropy_at_298_K_J_per_mol_K": 455, "strongest_harmonic_infrared_bands_[cm⁻¹,km/mol]": [[2388, 74], [3035, 64], [3041, 87], [3111, 108], [3116, 64]], "atoms_Å": "P 0.000 0.000 0.000; H -1.414 0.034 -0.118; C 2.680 1.835 -0.494; C 1.659 2.232 0.561; C 1.723 3.727 0.840; C 0.239 1.831 0.162; H 2.477 2.355 -1.435; H 3.691 2.099 -0.178; H 2.655 0.763 -0.699; H 1.911 1.710 1.493; H 2.725 4.029 1.153; H 1.470 4.296 -0.060; H 1.021 4.017 1.625; H 0.002 2.264 -0.816; H -0.479 2.249 0.873; C -2.061 0.337 2.710; C -0.553 0.246 2.874; C -0.196 -0.354 4.228; C 0.109 -0.564 1.761; H -2.342 0.824 1.775; H -2.508 0.903 3.530; H -2.509 -0.661 2.712; H -0.144 1.262 2.845; H -0.621 0.233 5.046; H 0.886 -0.398 4.371; H -0.585 -1.373 4.314; H 1.178 -0.667 1.974; H -0.285 -1.587 1.764"}}, {"species": "Me2C=CH2", "name": "isobutene", "formula": "C4H8", "smiles": "C=C(C)C", "spin": "singlet"}], "run_times": ["search over shapes, conformers and spins, with the learned potential OrbMol-v2, 3 runs (12 to 40 atoms): 18 to 211 s each on 4 vCPUs (AMD EPYC, Intel Xeon).", "PBE0-D3(BJ) relaxations and vibrations, in the DFT code (40 atoms): 329 s on 16 vCPUs (AMD EPYC).", "single points in four functionals, with PBE0's charges and bond orders, in the DFT code, 2 runs (40 atoms): 210 to 279 s each on 16 vCPUs (AMD EPYC).", "PBE0-D3(BJ) relaxations and vibrations, in the DFT code (28 atoms): 251 s on 8 vCPUs (AMD EPYC).", "single points in four functionals, with PBE0's charges and bond orders, in the DFT code (28 atoms): 213 s on 8 vCPUs (AMD EPYC).", "PBE0-D3(BJ) relaxations and vibrations, in the DFT code (12 atoms): 16 s on 4 vCPUs (AMD EPYC).", "single points in four functionals, with PBE0's charges and bond orders, in the DFT code (12 atoms): 53 s on 4 vCPUs (AMD EPYC).", "CCSD(T) in a triple-zeta basis, and MP2 in a quadruple-zeta one, in the DFT code, 3 runs (28 to 40 atoms): 26 to 81 s each on one H200.", "CCSD(T) in a triple-zeta basis, and MP2 in a quadruple-zeta one, in the DFT code (12 atoms): 16 s on 8 vCPUs (AMD EPYC).", "search for the saddle point, with the learned potential OrbMol-v2 (40 atoms): 1,414 s on 4 vCPUs (AMD EPYC).", "PBE0-D3(BJ) saddle search and vibrations, in the DFT code (40 atoms): 225 s on 16 vCPUs (AMD EPYC)."]}